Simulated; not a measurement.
{"formula": "Ru2Te3Se", "space_group": "Pm", "property": "orbital make-up of the electronic states", "method": {"name": "r²SCAN+rVV10, with Löwdin's projections of the states", "program": "our DFT code", "known_error": "In our tests on 61 crystals, our DFT code and VASP agreed within 0.05 eV on a centre and 1 point on a share nine times in ten, but another choice of orbitals often changes a share by 10 to 60% of itself, and typically moves a centre by 0.1 eV, or by 0.3 for an early metal's d and 0.7 for a metal's p."}, "notes": ["Our DFT code projects the states on free atoms' orbitals, made orthogonal by Löwdin's method, and our own script averages over energy, so counts and shares are approximate.", "A shell's centre is the mean energy of the middle 80% of its filled states, over all its element's atoms, and its marks are the means around their 10% and 90% points. Its count includes its share of the bonds, so a formally empty shell has one too.", "Energies are from the Fermi level, and states are counted down to −12 eV, or −17 for Te 5s, Te 5p and Se 4p. A shell may have gaps between its marks, so its centre is a mean and needn't be a level. Weight in a distant band can pull a mark far out, and the centre too.", "Densities of states are of both spins, and are converged to about 5%, except beside narrow peaks and in dips. Those at the Fermi level are averaged over about 0.1 eV, so beside a steep edge they take in its tail.", "The rest of the states lies in shells that aren't named, such as most elements' outer s, or in no orbital, as between the atoms. Most metals' empty p shells aren't projected on, so their neighbours' counts and shares take in part of that weight.", "These states are calculated without spin–orbit coupling, which would split Se 4p and Te 5p."], "structure": {"cell": {"a": 5.985, "b": 3.77, "c": 6.143, "beta": 91.72}, "sites": [["Ru", "1a", 0, 0, 0], ["Ru", "1b", 0.0022, 0.5, 0.6126], ["Te", "1a", 0.2989, 0, 0.7145], ["Te", "1a", 0.7843, 0, 0.3844], ["Te", "1b", 0.2227, 0.5, 0.2232], ["Se", "1b", 0.7375, 0.5, 0.8963]], "relaxed_in": "r²SCAN+rVV10", "starting_structure": "a calculated one from the Open Quantum Materials Database"}, "values": {"filled_shells": {"Ru 4d": {"electrons_per_atom": 7.3, "centre_eV": -3.13, "lower_mark_eV": -5.5, "upper_mark_eV": -1.3}, "Te 5s": {"electrons_per_atom": 1.8, "centre_eV": -12.15, "lower_mark_eV": -13.3, "upper_mark_eV": -7.8}, "Te 5p": {"electrons_per_atom": 4.0, "centre_eV": -3.96, "lower_mark_eV": -6.3, "upper_mark_eV": -1.4}, "Se 4p": {"electrons_per_atom": 4.2, "centre_eV": -4.47, "lower_mark_eV": -6.4, "upper_mark_eV": -1.6}}, "states_at_the_fermi_level_per_eV_per_atom": 0.24, "mean_states_per_eV_per_atom_in_ranges_from_the_fermi_level": {"−1.5 to 0 eV": 0.52, "−0.3 to 0 eV": 0.096, "0 to 0.3 eV": 0.73, "0 to 1.5 eV": 0.74}, "shares_at_the_fermi_level_percent": {"Ru 4d": 54, "Te 5p": 28, "Se 4p": 13, "Te 5s": 1, "the rest": 3}, "states_at_the_fermi_level_per_eV_per_atom_of_its_element": {"Ru 4d": 0.4, "Te 5s": 0.007, "Te 5p": 0.14, "Se 4p": 0.2}}, "ground_state": {"method": "r²SCAN+rVV10", "program": "our DFT code", "energy_above_hull_meV_per_atom": 141, "magnetic_order": "none"}, "notes_on_the_results": {"notes": ["Within 1.5 eV of the Fermi level the density of states, per eV and atom and averaged over about 0.1 eV, is highest (1.37) at −1.40 eV. It stays above half of that from −1.68 to −0.93 eV, which reaches beyond those 1.5 eV. Within 1.5 eV of the Fermi level it is lowest (0.062) at −0.25 eV."]}, "run_times": {"this_property": ["Our DFT code, r²SCAN+rVV10 single point with density of states (6 atoms, 360 k-points, 2,057-point k-mesh for the density of states): 35 s on 16 vCPUs (AMD EPYC)."]}}